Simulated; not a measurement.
{"formula": "NpRu2", "space_group": "Fd-3m", "property": "a calculation that gave no result", "of": {"calculation": "a slab", "settings": {"faces": 3, "most_electrons": 2100, "hybrid_electrons": 1200, "states": true, "thickness": 12, "hybrid": false}, "face": "(1 1 1)"}, "method": {"name": "a slab, for the crystal as relaxed in r²SCAN", "program": "dft"}, "notes": ["The remaining notes are on the crystal's structure and ground state.", "A partly filled 5f shell has several states in r²SCAN, and a calculation can end in one that is up to 0.1 eV per atom above the lowest, with another gap and another ranking of the magnetic orders. In our tests, r²SCAN's volumes for metals with moments on uranium, plutonium or americium ran from 6% too small to 15% too large.", "The ground state's moments on neptunium are the spins alone, without the orbital moments that spin–orbit coupling brings. The real moments on neptunium, and their order, may be quite different, and in many such metals they vanish.", "DFT can miss strong correlation in the 5f bands of neptunium, so the real states at the Fermi level may be quite different.", "The magnetic orders were compared without spin–orbit coupling, which is strong on Ru, and can change which is lowest.", "r²SCAN can give a metal moments that are too large, or that the real one lacks, and can choose the wrong order."], "structure": {"origin_choice": 2, "cell": {"a": 7.508}, "sites": [["Np", "8a", 0.125, 0.125, 0.125], ["Ru", "16d", 0.5, 0.5, 0.5]], "relaxed_in": "r²SCAN", "starting_structure": "a measured one from the Crystallography Open Database"}, "ground_state": {"method": "r²SCAN", "program": "dft", "energy_above_hull_meV_per_atom": 0, "magnetic_order": "ferrimagnetic"}, "notes_on_the_results": {"notes": ["The slab of (1 1 1) gave no values. A run needed more time or memory than it was given."]}, "run_times": {"this_calculation": ["The learned potential PET-OMat, first guess at the structure, which DFT may not use (6 atoms): 8 s on 4 vCPUs (AMD EPYC).", "The learned potential PET-OMat, screening and relaxations of candidate slabs, 4 runs (at most 96 atoms): from 1.8 min (1 face) to 7.3 min (7 faces) on 16 vCPUs, summing to 16 min.", "r²SCAN relaxation in a fixed cell, with its SCF unconverged, 3 runs (spin-polarised, cell with vacuum): from 94 min (36 atoms, 28 k-points, 1 step) to 4.6 h (42 atoms, 20 k-points, 9 steps) on 16 vCPUs (AMD EPYC), summing to 7.9 h.", "r²SCAN relaxation in a fixed cell, with its SCF unconverged, 2 runs (84 atoms, 12 k-points, spin-polarised, cell with vacuum): 2.4 to 4.3 h each on 32 vCPUs.", "r²SCAN relaxation in a fixed cell, out of memory, 2 runs (spin-polarised, cell with vacuum): 4 s (42 atoms, 20 k-points) and 8 s (84 atoms, 12 k-points) on 32 vCPUs (AMD EPYC).", "r²SCAN relaxation in a fixed cell, unfinished (36 atoms, 28 k-points, spin-polarised, cell with vacuum): 5.0 h on 32 vCPUs (AMD EPYC).", "r²SCAN relaxation in a fixed cell (36 atoms, 25 k-points, spin-polarised, cell with vacuum, 12 steps): 2.3 h on 16 vCPUs (AMD EPYC).", "r²SCAN relaxation in a fixed cell (36 atoms, 25 k-points, spin-polarised, cell with vacuum, 13 steps): 3.0 h on 32 vCPUs (AMD EPYC).", "r²SCAN single point, 2 runs (spin-polarised): 3.8 min (12 atoms, 1,152 k-points) and 65 min (36 atoms, 64 k-points, cell with vacuum) on 16 vCPUs (AMD EPYC).", "Together these used 656 vCPU-hours."]}}